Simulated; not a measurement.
{"formula": "SrGaSn", "space_group": "P-6m2", "property": "Bader charges", "method": {"name": "r²SCAN, with Bader's analysis of the density", "program": "our DFT code", "known_error": "In our tests on over 100 crystals, our DFT code's and VASP's mean charges of an element differed by 0.01 e in the median, and by about 0.3 e at most, in perchlorates, where our DFT code's match a calculation with all the electrons."}, "notes": ["A Bader charge is not an oxidation state: in a salt it's usually smaller, and in an alloy it also counts how the atoms share the space.", "Our own script averages the atoms' charges, and gives any maximum of the density on a bond between two like atoms of a non-metal or metalloid to those atoms.", "Electrons between the atoms, as in an electride, count as an atom's unless the density has a maximum there.", "The values leave out spin–orbit coupling."], "values": {"mean_charges_e": {"Sr": 1.37, "Ga": -0.56, "Sn": -0.81}, "mean_basin_volumes_Å3": {"Sr": 21.4, "Ga": 28.2, "Sn": 36.3}}, "structure": {"cell": {"a": 4.554, "c": 4.785}, "sites": [["Sr", "1a", 0, 0, 0], ["Ga", "1d", "1/3", "2/3", 0.5], ["Sn", "1f", "2/3", "1/3", 0.5]], "relaxed_in": "r²SCAN", "starting_structure": "a guess, made by putting other elements into another crystal's structure, and relaxing or resizing it with learned potentials"}, "ground_state": {"method": "r²SCAN", "program": "our DFT code", "energy_above_hull_meV_per_atom": 63, "magnetic_order": "none"}, "notes_on_the_results": {"notes": ["The remaining notes are on the crystal's structure and ground state.", "The crystal lies 63 meV per atom above another structure of this formula, a measured one (COD 1539879) in space group P6_3/mmc."]}, "run_times": {"this_property": ["Our DFT code, r²SCAN single point with Bader charges (3 atoms, 3,150 k-points): 20 s on 4 vCPUs (Intel Xeon)."]}}